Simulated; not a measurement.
{"formula": "Sc11Ir4Al9", "space_group": "Cmmm", "property": "Bader charges", "method": {"name": "r²SCAN, with Bader's analysis of the density", "program": "our DFT code", "known_error": "In our tests on over 100 crystals, our DFT code's and VASP's mean charges of an element differed by 0.01 e in the median, and by about 0.3 e at most, in perchlorates, where our DFT code's match a calculation with all the electrons."}, "notes": ["Sites are numbered by element in the order of the structure's list, and are given only where an element's atoms differ by 0.05 e or more.", "A Bader charge is not an oxidation state: in a salt it's usually smaller, and in an alloy it also counts how the atoms share the space.", "Our own script averages the atoms' charges, and gives any maximum of the density on a bond between two like atoms of a non-metal or metalloid to those atoms.", "Electrons between the atoms, as in an electride, count as an atom's unless the density has a maximum there.", "The values leave out spin–orbit coupling."], "structure": {"cell": {"a": 13.582, "b": 20.45, "c": 3.237}, "sites": [["Sc", "2a", 0, 0, 0], ["Sc", "4g", 0.3073, 0, 0], ["Sc", "4i", 0, 0.1612, 0], ["Sc", "4i", 0, 0.3741, 0], ["Sc", "8p", 0.2344, 0.1745, 0], ["Ir", "8q", 0.1588, 0.3963, 0.5], ["Al", "2c", 0.5, 0, 0.5], ["Al", "8q", 0.1017, 0.2676, 0.5], ["Al", "8q", 0.147, 0.0699, 0.5]], "relaxed_in": "r²SCAN", "starting_structure": "a calculated one from the Alexandria database"}, "values": {"mean_charges_e": {"Sc": 1.44, "Ir": -2.66, "Al": -0.58}, "charges_of_unlike_sites_e": {"Sc1": 1.32, "Sc2": 1.56, "Sc3": 1.32, "Sc4": 1.56, "Sc5": 1.41, "Al1": -0.07, "Al2": -0.68, "Al3": -0.6}, "mean_basin_volumes_Å3": {"Sc": 11.7, "Ir": 28.8, "Al": 22.8}}, "ground_state": {"method": "r²SCAN", "program": "our DFT code", "energy_above_hull_meV_per_atom": 53, "magnetic_order": "none"}, "run_times": {"this_property": ["Our DFT code, r²SCAN single point with Bader charges (24 atoms, 192 k-points): 32 s on 16 vCPUs (Intel Xeon)."]}}